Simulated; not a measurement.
{"formula": "Rb2LiAsO4", "space_group": "Cmc2_1", "property": "lattice thermal conductivity", "of": {"temperature_K": 300}, "method": {"name": "the phonons' Boltzmann equation with three-phonon, four-phonon and isotope scattering, and wave-like tunnelling between branches, on forces from r²SCAN", "program": "The DFT code, phono3py 4.13 and FourPhonon 1.3, with our own scripts for the force constants", "known_error": "In our test of r²SCAN near 300 K on 7 crystals with such strongly damped phonons, it was typically a factor of 1.4 from the measured value, and mostly too low."}, "notes": ["The conductivity is a mean over directions, for the perfect lattice as it is at 0 K, whether or not that survives to this temperature.", "The force constants were fitted to the forces in 86 randomly displaced supercells, with Born charges found by perturbation theory with r²SCAN.", "The strongest bonds set the cubic forces' share, which says little of a loosely held atom.", "The carriers' medians are weighted by the heat that each mode carries, and that of the free path needn't be the product of the other two. These medians follow whichever modes still carry the heat, so more scattering can raise them.", "Branches are counted from the lowest at each wavevector.", "The phonons' mesh has 450 wavevectors, and a listed mode's share of the heat is that of all its equivalent wavevectors together. The modes nearest Γ also stand for the longer waves that the mesh misses, so their shares, and those of the lowest frequencies, depend on the mesh. The four-phonon rates are sampled at random, so the lifetime and share of a mode that is scattered mostly that way can be far off.", "Tunnelling between branches is in the conductivity, and is left out of the shares of the heat and of the medians.", "An element's sites are numbered in the order in which the structure lists them.", "Wavevectors q are in the reciprocal axes of the conventional cell. After ≡ comes the shortest equivalent one.", "The remaining notes are on the crystal's structure and ground state.", "The gap in r²SCAN is typically 20 to 30% too narrow, by our tests."], "caution": "Some of these results are doubtful; see the notes after them.", "values": {"conductivity_W_per_m_K": 0.97, "conductivity_by_axis_W_per_m_K": {"a": 1.2, "b": 0.73, "c": 0.97}, "isotopically_pure_conductivity_W_per_m_K": 0.98, "conductivity_in_100_nm_grains_W_per_m_K": 0.9, "conductivity_by_axis_within_one_100_nm_grain_W_per_m_K": {"a": 1.1, "b": 0.65, "c": 0.91}, "frequency_below_which_heat_is_carried_in_100_nm_grains_cm-1": {"50%": 45, "90%": 160}, "percent_of_heat_by_the_lowest_three_branches_in_100_nm_grains": 64, "lattice_thermal_diffusivity_mm2_per_s": 0.5, "isochoric_heat_capacity_MJ_per_m3_K": 1.95, "heat_carriers": {"median_free_path_nm": 5.2, "median_speed_km_per_s": 1.8, "median_lifetime_ps": 2.7, "percent_of_heat_capacity_that_carries_half_the_heat": 1.6}, "frequency_below_which_heat_is_carried_cm-1": {"50%": 43, "90%": 147}, "percent_of_heat_by_frequency_cm-1": {"0 to 50": 60, "50 to 100": 22, "100 to 150": 8, "150 to 200": 3, "200 to 250": 0, "250 to 300": 0, "300 to 350": 1, "350 to 400": 3, "over 400": 3}, "percent_of_heat_by_branch": {"1": 21, "2": 24, "3": 23, "4": 3, "5": 2, "6": 1, "7 to 48": 27}, "modes_that_carry_the_most_heat": [{"branch": 3, "at": "q = (0, 1/5, 0)", "equivalent_wavevectors": 2, "frequency_cm-1": 21, "speed_km_per_s": 3.7, "lifetime_ps": 18, "percent_of_heat": 3.4}, {"branch": 3, "at": "q = (1/9, 0, 0)", "equivalent_wavevectors": 2, "frequency_cm-1": 30, "speed_km_per_s": 4.3, "lifetime_ps": 8.9, "percent_of_heat": 2.7}, {"branch": 3, "at": "q = (1/9, 1/5, 0)", "equivalent_wavevectors": 4, "frequency_cm-1": 32, "speed_km_per_s": 3.8, "lifetime_ps": 6.4, "percent_of_heat": 2.6}, {"branch": 2, "at": "q = (1/9, 1/5, 0)", "equivalent_wavevectors": 4, "frequency_cm-1": 20, "speed_km_per_s": 2.5, "lifetime_ps": 13, "percent_of_heat": 2.2}, {"branch": 3, "at": "q = (1/9, 1/5, 1/5)", "equivalent_wavevectors": 8, "frequency_cm-1": 43, "speed_km_per_s": 3.2, "lifetime_ps": 3.6, "percent_of_heat": 2.2}, {"branch": 3, "at": "q = (0, 1/5, 1/5)", "equivalent_wavevectors": 4, "frequency_cm-1": 40, "speed_km_per_s": 3.7, "lifetime_ps": 4.2, "percent_of_heat": 2.0}, {"branch": 3, "at": "q = (0, 0, 1/5)", "equivalent_wavevectors": 2, "frequency_cm-1": 36, "speed_km_per_s": 4.1, "lifetime_ps": 4.9, "percent_of_heat": 1.9}, {"branch": 2, "at": "q = (1/9, 1/5, 1/5)", "equivalent_wavevectors": 8, "frequency_cm-1": 29, "speed_km_per_s": 2.5, "lifetime_ps": 4.5, "percent_of_heat": 1.7}], "heat_capacity_weighted_anharmonic_linewidth_percent_of_frequency": 5.2, "that_linewidth_without_four_phonon_scattering_percent": 3.4, "cubic_forces_at_classical_thermal_displacements_percent_of_harmonic": 19, "four_phonon_percent_of_heat_carrying_phonons_scattering": 23, "tunnelling_percent_of_conductivity": 28}, "structure": {"cell": {"a": 5.803, "b": 11.713, "c": 7.876}, "sites": [["Rb", "4a", 0, 0.0583, 0], ["Rb", "4a", 0, 0.3962, 0.1483], ["Li", "4a", 0, 0.2039, 0.4192], ["As", "4a", 0, 0.3103, 0.7055], ["O", "4a", 0, 0.1666, 0.6732], ["O", "4a", 0, 0.3665, 0.5062], ["O", "8b", 0.2373, 0.355, 0.8107]], "relaxed_in": "r²SCAN", "starting_structure": "a measured one from the Crystallography Open Database"}, "ground_state": {"method": "r²SCAN", "program": "dft", "energy_above_hull_meV_per_atom": 0, "magnetic_order": "none"}, "notes_on_the_results": {"notes": ["The conductivity would be 27% higher without four-phonon scattering, and unchanged in the relaxation-time approximation.", "Our own correction for the longest sound waves, which phono3py's mesh samples poorly, gives 8% of the conductivity.", "The grains' walls are taken to scatter every phonon. The conductivity in grains includes 0.27 W/(m K) of tunnelling, which was calculated again with the walls' scattering added to the modes' widths. The values by axis within one grain include tunnelling.", "Tunnelling isn't calculated again for the mean values without four-phonon scattering and with one isotope of each element, but is held at 0.27 W/(m K).", "By the fitted force constants, the lowest optical mode at Γ is 51 cm⁻¹, moving the atoms mostly along a, with 76% of its kinetic energy on Rb (54% on Rb2 and 22% on Rb1) and 22% on O (13% on O3); and the lowest mode of the waves that double the cell, at the zone-boundary point q = (1, 0, 0) ≡ (0, 1, 0), is 29 cm⁻¹, moving the atoms mostly along c, with 53% of its kinetic energy on Rb (33% on Rb2 and 21% on Rb1), 24% on As and 20% on O (11% on O3). Under 40 cm⁻¹ the fit can be off by tens of cm⁻¹, and can hide a weak instability. A mode can be low because its atoms are heavy, so these shares needn't show which atom is held most loosely.", "At 300 K its phonons are strongly damped. Heat then also shifts their frequencies, which is left out, and can change the value by a third or more.", "A separate calculation of its harmonic spectrum, by frozen waves, found no imaginary mode at its own wavevectors."]}, "run_times": {"this_property": ["Drawing of randomly displaced supercells: 2 s on 4 vCPUs (AMD EPYC).", "r²SCAN single point, 68 runs: from 7 s (48 atoms, 2×2×2 k-mesh) to 22 s (80 atoms, 2×2×2 k-mesh) on 16 vCPUs (AMD EPYC), summing to 12 min.", "r²SCAN single point, 22 runs: from 16 s (48 atoms, 4 k-points) to 25 s (80 atoms, 2 k-points) on 4 vCPUs (AMD EPYC), summing to 7.8 min.", "r²SCAN DFPT permittivity and Born charges with their ground state (16 atoms, 45 k-points, further k-points of its own for the field's response): 13 s on 16 vCPUs (AMD EPYC).", "phono3py and FourPhonon, phonon Boltzmann transport with three-phonon scattering and randomly sampled four-phonon processes, after a fit of force constants to given forces (16 atoms, 450 three-phonon q-points): 3.4 min on 16 vCPUs (AMD EPYC).", "Together these used 4.7 vCPU-hours."]}}